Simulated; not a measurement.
{"formula": "Li3Ta12O31", "space_group": "Pm", "property": "Bader charges", "method": {"name": "r²SCAN, with Bader's analysis of the density", "program": "our DFT code", "known_error": "In our tests on over 100 crystals, our DFT code's and VASP's mean charges of an element differed by 0.01 e in the median, and by about 0.3 e at most, in perchlorates, where our DFT code's match a calculation with all the electrons."}, "notes": ["Sites are numbered by element in the order of the structure's list, and are given only where an element's atoms differ by 0.05 e or more.", "A Bader charge is not an oxidation state: in a salt it's usually smaller, and in an alloy it also counts how the atoms share the space.", "Our own script averages the atoms' charges, and gives any maximum of the density on a bond between two like atoms of a non-metal or metalloid to those atoms.", "Electrons between the atoms, as in an electride, count as an atom's unless the density has a maximum there.", "The values leave out spin–orbit coupling."], "values": {"mean_charges_e": {"Li": 0.91, "Ta": 3.02, "O": -1.26}, "charges_of_unlike_sites_e": {"Ta1": 3.08, "Ta2": 3.06, "Ta3": 3.06, "Ta4": 3.05, "Ta5": 3.1, "Ta6": 3.09, "Ta7": 2.43, "Ta8": 3.07, "Ta9": 3.04, "Ta10": 3.09, "Ta11": 3.08, "Ta12": 3.09, "O1": -1.28, "O2": -1.28, "O3": -1.23, "O4": -1.21, "O5": -1.21, "O6": -1.2, "O7": -1.28, "O8": -1.2, "O9": -1.23, "O10": -1.28, "O11": -1.27, "O12": -1.24, "O13": -1.35, "O14": -1.28, "O15": -1.28, "O16": -1.21, "O17": -1.34, "O18": -1.18, "O19": -1.2, "O20": -1.28, "O21": -1.26, "O22": -1.27, "O23": -1.28, "O24": -1.26, "O25": -1.28, "O26": -1.26, "O27": -1.19, "O28": -1.21, "O29": -1.35, "O30": -1.28, "O31": -1.28}, "mean_basin_volumes_Å3": {"Li": 3.5, "Ta": 9.9, "O": 14.7}}, "structure": {"cell": {"a": 9.002, "b": 3.871, "c": 16.89, "beta": 90.16}, "sites": [["Li", "1a", 0, 0, 0], ["Li", "1a", 0.1848, 0, 0.6062], ["Li", "1a", 0.3103, 0, 0.2753], ["Ta", "1b", 0.2026, 0.5, 0.3894], ["Ta", "1b", 0.3437, 0.5, 0.6963], ["Ta", "1b", 0.3394, 0.5, 0.0792], ["Ta", "1b", 0.4687, 0.5, 0.889], ["Ta", "1b", 0.5459, 0.5, 0.5056], ["Ta", "1b", 0.5528, 0.5, 0.2679], ["Ta", "1b", 0.7561, 0.5, 0.771], ["Ta", "1b", 0.7574, 0.5, 1.0092], ["Ta", "1b", 0.8368, 0.5, 0.3864], ["Ta", "1b", 0.952, 0.5, 0.5753], ["Ta", "1b", 0.9687, 0.5, 0.1982], ["Ta", "1b", 1.1066, 0.5, 0.8857], ["O", "1a", 0.2041, 0, 0.378], ["O", "1a", 0.3183, 0, 0.6964], ["O", "1a", 0.326, 0, 0.0715], ["O", "1a", 0.4711, 0, 0.8835], ["O", "1a", 0.5581, 0, 0.5089], ["O", "1b", 0.8121, 0.5, 0.664], ["O", "1a", 0.7772, 0, 1.001], ["O", "1a", 0.8437, 0, 0.39], ["O", "1a", 0.9791, 0, 0.1988], ["O", "1a", 0.977, 0, 0.5822], ["O", "1a", 1.0989, 0, 0.8937], ["O", "1b", 0.1564, 0.5, 0.1396], ["O", "1b", 0.1609, 0.5, 0.6277], ["O", "1b", 0.2815, 0.5, 0.8127], ["O", "1b", 0.2849, 0.5, 0.9603], ["O", "1b", 0.3417, 0.5, 0.4728], ["O", "1b", 0.3378, 0.5, 0.2998], ["O", "1b", 0.4857, 0.5, 0.616], ["O", "1b", 0.4875, 0.5, 0.1593], ["O", "1b", 0.5391, 0.5, 0.7669], ["O", "1b", 0.5402, 0.5, 1.0055], ["O", "1a", 0.5323, 0, 0.2704], ["O", "1b", 0.7017, 0.5, 0.8854], ["O", "1b", 0.7696, 0.5, 0.2683], ["O", "1b", 0.6092, 0.5, 0.3874], ["O", "1b", 0.774, 0.5, 0.5073], ["O", "1b", 0.8182, 0.5, 0.1158], ["O", "1b", 0.9563, 0.5, 0.8041], ["O", "1b", 0.9741, 0.5, 0.9768], ["O", "1b", 1.0226, 0.5, 0.3136], ["O", "1b", 1.0282, 0.5, 0.4635]], "relaxed_in": "r²SCAN", "starting_structure": "a calculated one from the Materials Project"}, "ground_state": {"method": "r²SCAN", "program": "our DFT code", "energy_above_hull_meV_per_atom": 60, "magnetic_order": "none"}, "run_times": {"this_property": ["Our DFT code, r²SCAN single point with Bader charges (46 atoms, 144 k-points): 91 s on 16 vCPUs (AMD EPYC)."]}}